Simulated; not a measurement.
{"material": "A free film of monoclinic (P2₁/c) HfO2 with (010) faces, 6 layers of cations thick, at its crystal's own lattice, with 1 × (H2O taken up) on each face of the cell", "series": ["A free film of HfO2 with faces that come from the fluorite cube's {100}, 6 layers of cations thick, at its crystal's own lattice, with 1 × (H2O taken up) on each face of the cell. What changes is the phase and its face.", "A free film of monoclinic (P2₁/c) HfO2 with (010) faces, 6 layers of cations thick, at its crystal's own lattice, with both faces ended alike. What changes is the ending.", "A free film of a compound in the phase monoclinic (P2₁/c) with (010) faces, 6 layers of cations thick, at its crystal's own lattice, with 1 × (H2O taken up) on each face of the cell. What changes is the compound.", "A free film of monoclinic (P2₁/c) HfO2 with (010) faces, 6 layers of cations thick, at its crystal's own lattice, with n × (H2O taken up) on each face of the cell. What changes is the number n."], "method": "Plane-wave PAW DFT in VASP 6.6.1, with static nuclei and a 600 eV cutoff, on a neutral periodic film of Hf12O26H4 with 14 Å of vacuum and a dipole correction. It was cut from the crystal's r²SCAN+rVV10 structure (indexed on a cell of 5.087, 5.183 and 5.249 Å at 90.0°, 99.3° and 90.0°), with a face of 5.087 × 5.249 Å at 80.7°. Energies are on a 2×2 k-mesh that is shifted off Γ. Levels are on a 2×2 one with Γ, which can miss a band's edge, and so are HSE06's energies, as differences from r²SCAN+rVV10's. One-shot HSE06 is HSE06's energy and levels on r²SCAN+rVV10's orbitals, without self-consistency. There is no vibrational energy, substrate or electrode. The learned potential PET-MAD, with an electrostatic term of ours, relaxed 620 arrangements of a face on 2 cuts of the crystal, with the inside held, and then 50 whole films. It also relaxed 2 starts made from the forms that like films take at another thickness or strain, in a smaller cell or in a like compound. With steps from PET-MAD, r²SCAN+rVV10 relaxed 2 structures, and this is the lowest that keeps the phase. The others ended +0.13 eV from it. No larger cell was searched, and no other phase unless this film or a like one fell into it. Every atom was free, with no symmetry. The other functionals' values are single points on that structure and on its crystal's. By our own marks, a film keeps its phase if at most a twentieth of its middle layers' bonds break, as few are new, and as vectors they lie within 0.42 Å of the crystal's on average. A bond that moves by over 1.2 Å counts as broken.", "known_errors": ["r²SCAN+rVV10's adsorption energies of water, with no vibrations, against 10 heats measured on oxides' powders: 39% off on average (our mark is 25%), and 10 are too large in size; the changes between them are 59% off (mark 50%), and 26 of 33 go the right way. This missed our marks.", "r²SCAN+rVV10's adsorption energies of water and ammonia, with no vibrations, against 6 from thermal desorption off single faces of TiO2 and MgO: 24% off on average (our mark is 25%), and 5 are too large in size; the changes between them are 40% off (mark 50%), and 6 of 6 go the right way. This met our marks.", "r²SCAN+rVV10's surface energies with water, against 7 measured on powders: 62% off on average (our mark is 25%), and 0 are too large in size; the changes between them are 92% off (mark 50%), and 13 of 17 go the right way. This missed our marks.", "The crystals' ionisation energies in HSE06, one-shot or self-consistent, against 9 from photoemission on oxides and GaN: 7% off on average (our mark is 10%), and 3 are too large in size; the changes between them are 71% off (mark 50%), and 24 of 27 go the right way. This missed our marks.", "A search with twice the effort, from another seed, found a lower form, by over 0.02 J/m², in 3 of 34 films with an ending or moved ions that keep their phase. The largest gain was 0.09 J/m², or 8% of their mean surface energy.", "The records give the forms so found, but a film with no such start may have missed as much.", "With hydrogen on the faces, the levels depend on which of several nearly tied arrangements is lowest. In 33 of our first 94 watered films with several forms, those within 0.1 eV of each other differed by over 0.5 eV in the vacuum's step, and by up to 1.9 eV, or 30% of an ionisation energy.", "In PBEsol, Quantum ESPRESSO's energies for each area differ from VASP's by 1.1% on average, in 82 of our bare films.", "On average over the 348 of our bare HfO2 films that had both, one-shot HSE06 differs from self-consistent HSE06 by 0.3% in the energy for each area, +0.05 eV (+0.6%) in the ionisation energy and +0.13 eV (+2.5%) in the gap.", "Another code, our DFT code, with its own PAW files, puts the polar, antipolar and tetragonal crystals' r²SCAN+rVV10 energies over the monoclinic's within 2.1 meV per cation of VASP's, and within 3.5%."], "thickness_at_the_crystal's_density_nm": 1.55, "r²SCAN+rVV10_phase": "Of the 42 bonds that its middle has as cut, it has broken 0, and it has made 0 new. As vectors they lie 0.03 Å from the crystal's. The coordination there is 6.8. So it keeps its phase.", "energies": {"about": "The film's energy over that of its crystal and the gases, for the area of its two faces, so it's their mean. The cell takes up 2 H2O, as free molecules at 0 K.", "surface_energy_J_per_m2": {"r²SCAN+rVV10": 0.833, "r²SCAN": 0.685, "PBEsol": 0.623, "LDA": 0.597, "one-shot HSE06": 0.669, "HSE06": 0.665, "spread_as_percent_of_the_main_value": 28}, "the_compound's_usual_phase": "monoclinic (P2₁/c)", "the_film's_energy_over_that_phase's_crystal_and_the_gases_meV_per_cation": {"r²SCAN+rVV10": 228.4, "r²SCAN": 187.8, "PBEsol": 170.7, "LDA": 163.7, "one-shot HSE06": 183.5, "HSE06": 182.3}, "coverage": "3.80 × (H2O taken up) per nm²", "energy_of_the_change_from_the_bare_film_eV": {"for": "each (H2O taken up)", "r²SCAN+rVV10": -1.583, "r²SCAN": -1.444, "PBEsol": -1.407, "LDA": -1.867, "one-shot HSE06": -1.255, "HSE06": -1.26, "methods_agree_on_the_sign": "yes"}}, "r²SCAN+rVV10_stress": {"about": "The film's stress beyond its crystal's, as the mean of its two faces. It's positive where a face would shrink, and x is along the cell's first axis.", "surface_stress_N_per_m": {"xx": 0.22, "yy": 1.54, "xy": -1.5}}, "levels_eV": {"the_top's_vacuum_over_the_bottom's": {"r²SCAN+rVV10": -0.3, "r²SCAN": -0.3, "PBEsol": -0.29, "LDA": -0.29, "HSE06": -0.31}, "about_the_edges": "Against the vacuum beside each face. The film's own edges are its last filled and first empty levels, wherever in the film they lie. The crystal's edges are those of the bulk, placed by the mean potential at the middle layers' cations, so they leave out surface states and confinement.", "the_film's_own_edges": {"r²SCAN+rVV10": {"top": {"ionisation_energy": 6.84, "electron_affinity": 2.09}, "bottom": {"ionisation_energy": 7.13, "electron_affinity": 2.39}, "gap": 4.74}, "one-shot HSE06": {"top": {"ionisation_energy": 7.6, "electron_affinity": 1.62}, "bottom": {"ionisation_energy": 7.89, "electron_affinity": 1.92}, "gap": 5.97}, "HSE06": {"top": {"ionisation_energy": 7.57, "electron_affinity": 1.71}, "bottom": {"ionisation_energy": 7.88, "electron_affinity": 2.01}, "gap": 5.87}}, "the_crystal's_edges": {"r²SCAN+rVV10": {"top": {"ionisation_energy": 6.82, "electron_affinity": 2.27}, "bottom": {"ionisation_energy": 7.12, "electron_affinity": 2.56}, "gap": 4.55}, "one-shot HSE06": {"top": {"ionisation_energy": 7.55, "electron_affinity": 1.8}, "bottom": {"ionisation_energy": 7.85, "electron_affinity": 2.1}, "gap": 5.75}, "HSE06": {"top": {"ionisation_energy": 7.54, "electron_affinity": 1.89}, "bottom": {"ionisation_energy": 7.85, "electron_affinity": 2.19}, "gap": 5.66}}, "change_in_the_crystal's_ionisation_energy_from_the_bare_film_as_the_faces'_mean": {"r²SCAN+rVV10": -1.3, "one-shot HSE06": -1.3, "HSE06": -1.32, "methods_agree_on_the_sign": "yes"}}, "r²SCAN+rVV10_structure": {"about": "Coordinations are Hoppe's effective ones, with their weighted bond lengths. An anion's charge is Bader's, with its hydrogens'. A face's anions are those down to 1.2 Å under its outer layer of cations.", "space_group_within_0.05_A": "P1", "its_cut_leaves_two_like_faces": true, "the_crystal": {"coordination": 6.8, "bond_A": 2.125, "bader_charge_e": 2.65, "anions": ["4 O on 3 cations at 2.08 Å, -1.30 e", "4 O on 4 cations at 2.19 Å, -1.35 e"]}, "layers_of_cations_from_the_top": {"coordination": [6.2, 6.7, 6.8, 6.8, 6.7, 6.2], "bond_A": [2.116, 2.123, 2.126, 2.126, 2.122, 2.109], "bader_charge_e": [2.64, 2.65, 2.65, 2.65, 2.65, 2.64]}, "spacings_between_them_A": [2.593, 2.598, 2.588, 2.6, 2.589], "their_changes_from_the_crystal's_percent": [0.1, 0.3, -0.1, 0.3, -0.1], "each_face's_anions_and_any_foreign_ones_inside": {"top": ["1 O on 2 cations at 2.03 Å, -1.27 e", "1 O on 3 cations at 2.12 Å, -1.31 e", "2 OH on 2 cations at 2.15 Å, -0.68 e"], "bottom": ["1 O on 2 cations at 2.01 Å, -1.26 e", "1 O on 3 cations at 2.13 Å, -1.32 e", "2 OH on 2 cations at 2.14 Å, -0.67 e"]}, "cell_A": [[5.087, 0.0, 0.0], [0.849, 5.18, 0.0], [0.0, 0.0, 30.8]], "fractional_positions": {"H": "0.5116 0.0395 0.7729; 0.1613 0.2751 0.7430; 0.1596 0.7530 0.2393; 0.6733 0.3417 0.2271", "O": "0.5645 0.9523 0.7461; 0.4230 0.4613 0.7393; 0.0446 0.1460 0.7372; 0.9134 0.8231 0.6826; 0.4421 0.0227 0.6628; 0.4479 0.5283 0.6605; 0.9268 0.3310 0.6494; 0.0755 0.6609 0.5944; 0.5529 0.9814 0.5813; 0.5557 0.4812 0.5765; 0.0743 0.1610 0.5634; 0.9261 0.8327 0.5106; 0.4467 0.5173 0.4955; 0.4466 0.0174 0.4938; 0.9263 0.3327 0.4789; 0.0742 0.6612 0.4261; 0.5557 0.9815 0.4130; 0.5527 0.4815 0.4080; 0.0747 0.1612 0.3951; 0.9270 0.8309 0.3398; 0.4463 0.0288 0.3293; 0.4428 0.5265 0.3265; 0.9133 0.3208 0.3063; 0.0459 0.6405 0.2520; 0.4481 0.9781 0.2496; 0.5508 0.4684 0.2424", "Hf": "0.2801 0.7909 0.7095; 0.6918 0.2225 0.7011; 0.7297 0.7078 0.6283; 0.2734 0.2924 0.6139; 0.2803 0.7904 0.5437; 0.7240 0.2067 0.5298; 0.7240 0.7068 0.4596; 0.2804 0.2906 0.4457; 0.2735 0.7931 0.3756; 0.7306 0.2082 0.3610; 0.6923 0.7261 0.2878; 0.2837 0.2934 0.2806"}}, "run_times": ["a crystal's r²SCAN+rVV10 relaxation in VASP, with steps from PET-MAD (12 atoms): 473 s on 16 vCPUs (AMD EPYC).", "a search of the faces with the learned potential PET-MAD, 6 runs (36 to 42 atoms): 112 to 238 s each on 16 vCPUs (AMD EPYC, Intel Xeon).", "a film's r²SCAN+rVV10 relaxation in VASP, with steps from PET-MAD, 3 runs (36 to 42 atoms): 463 to 544 s each on 16 vCPUs (AMD EPYC).", "relaxations with the learned potential PET-MAD, 5 runs (36 to 42 atoms): 22 to 32 s each on 8 vCPUs (AMD EPYC, Intel Xeon).", "a film's single points in VASP, in r²SCAN+rVV10, r²SCAN, PBEsol and the LDA, with Bader's charges by critic2, 2 runs (36 to 42 atoms): 524 to 526 s each on 16 vCPUs (AMD EPYC, Intel Xeon).", "a film's one-shot HSE06 single point in VASP, after one in r²SCAN+rVV10, 2 runs (36 to 42 atoms): 325 to 446 s each on 16 vCPUs (AMD EPYC, Intel Xeon).", "a film's HSE06 single point in VASP, after one in r²SCAN+rVV10, 2 runs (36 to 42 atoms): 2,075 to 2,771 s each on 32 vCPUs (AMD EPYC, Intel Xeon).", "a crystal's single points in VASP, in r²SCAN+rVV10, r²SCAN, PBEsol and the LDA, with Bader's charges by critic2 (12 atoms): 205 s on 8 vCPUs (AMD EPYC).", "a crystal's one-shot HSE06 single point in VASP, after one in r²SCAN+rVV10, 2 runs (12 atoms): 109 to 135 s each on 8 vCPUs (AMD EPYC).", "a crystal's HSE06 single point in VASP, after one in r²SCAN+rVV10 (12 atoms): 406 s on 16 vCPUs (Intel Xeon).", "a crystal's single points in VASP, in r²SCAN+rVV10, r²SCAN, PBEsol and the LDA, with Bader's charges by critic2 (12 atoms): 176 s on 16 vCPUs (AMD EPYC).", "a crystal's HSE06 single point in VASP, after one in r²SCAN+rVV10 (12 atoms): 583 s on 32 vCPUs (AMD EPYC).", "a molecule's r²SCAN+rVV10 relaxation in VASP, and its single points in the other functionals (3 atoms): 457 s on 16 vCPUs (AMD EPYC)."]}